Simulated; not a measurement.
{"formula": "CsPaOS2", "space_group": "P2_1/m", "property": "lattice thermal conductivity", "of": {"temperature_K": 600}, "method": {"name": "the phonons' Boltzmann equation with three-phonon, four-phonon and isotope scattering, and wave-like tunnelling between branches, on forces from r²SCAN+rVV10", "program": "The DFT code, phono3py 4.13 and FourPhonon 1.3, with our own scripts for the force constants", "known_error": "In our tests near 300 K, some in PBEsol, crystals that were too anharmonic for this method or had imaginary modes came out at 0.3 to 4 times the measured value."}, "notes": ["The crystal is taken as perfectly ordered, and any mixing of its elements on one kind of site, as in a solid solution, would usually lower the conductivity, and greatly if their masses differ widely.", "An element's sites are numbered in the order in which the structure lists them.", "Pa is taken as one isotope, and the defects that radioactive decay leaves in a real crystal, which lower its conductivity, are left out.", "Wavevectors q are in the reciprocal axes of the conventional cell.", "The vibrations are calculated without spin–orbit coupling, which can shift them with such heavy atoms.", "The remaining notes are on the crystal's structure and ground state.", "Few compounds of Pa have been made, so a missing competing phase is likelier than usual.", "The gap in r²SCAN+rVV10 is typically 20 to 30% too narrow, by our tests.", "With spin–orbit coupling a gap in r²SCAN+rVV10 is usually too narrow, so it needn't be nearer the real one than the gap without."], "caution": "Some of these results are doubtful; see the notes after them.", "structure": {"cell": {"a": 8.063, "b": 4.16, "c": 9.122, "beta": 105.74}, "sites": [["Cs", "2e", 0.1927, 0.25, 0.3105], ["Pa", "2e", 0.3171, 0.25, 0.8266], ["O", "2e", 0.0771, 0.25, 0.7745], ["S", "2e", 0.6538, 0.25, 0.3521], ["S", "2e", 0.6679, 0.25, 0.9629]], "relaxed_in": "r²SCAN+rVV10", "starting_structure": "a calculated one from the Alexandria database"}, "values": {"conductivity_W_per_m_K": null}, "ground_state": {"method": "r²SCAN+rVV10", "program": "dft", "energy_above_hull_meV_per_atom": 39, "magnetic_order": "none"}, "notes_on_the_results": {"notes": ["The conductivity isn't settled, since at 600 K the calculated widths of its phonons are on average 10.4% of their frequencies, and we trust this perturbation theory only up to 8%. Without four-phonon scattering, whose calculated rates are unsure once they are so high, the mean width would be 4.6%. The fitted force constants give no imaginary phonon.", "The solution itself came to 0.57 W/(m K), as a mean over directions. That and the figures below may be far off, and count as no values. In our tests, crystals that were too anharmonic mostly came out at 0.4 to 0.9 times their measured conductivities, but CuI at 4 times. The force constants were fitted to the forces in 142 randomly displaced supercells, with Born charges found by perturbation theory with r²SCAN.", "By direction, the solution came to 0.42 W/(m K) along a, 1.04 along b and 0.21 along c, and its principal values are 0.21, 0.45 and 1.04. The lowest lies 5° from c.", "The heat capacity is 1.36 MJ/(m³ K). In displacements as large as classical thermal motion's, the cubic forces are 27% of the harmonic ones. The strongest bonds set that figure, which says little of a loosely held atom. Over all the modes, most of which carry little heat, the phonons' widths are on average 10.4% of their frequencies, and would be 4.6% without four-phonon scattering. Four-phonon collisions make 32% of the scattering of those that carry the heat.", "Half of the heat is carried by phonons below 37 cm⁻¹, and nine tenths below 236, in a spectrum that reaches 837 and whose widest gap runs from 330 to 765. Half is carried by free paths of over 3.8 nm, in modes that hold 2.9% of the heat capacity. Half is carried by phonons that are faster than 1.5 km/s, and half by those that live longer than 2.5 ps. These medians follow whichever modes still carry the heat, so more scattering can raise them. Those figures are of the mean over directions. In the worst one, half of the heat is carried by modes that hold 0.51% of the heat capacity, and the carriers' velocities have a median component that way of 0.84 km/s, and their lifetimes a median of 3.6 ps. In the best, those are 2.6%, 1.4 km/s and 2.3 ps.", "By frequency, in steps of 50 cm⁻¹ from zero, the shares of the heat are 65, 18, 4, 1, 3 and 5%, with 4% above 300. By branch, counted from the lowest at each wavevector, the first 6 carry 21, 27, 7, 11, 2 and 2%, and the other 24 together 32%.", "These are the 8 modes with the largest shares of the heat on this mesh of 945 wavevectors, each with its number of equivalent wavevectors, its frequency, speed and lifetime, and their joint share: branch 2 at q = (0, 1/15, 0), ×2, 10 cm⁻¹, 2.0 km/s, 30 ps, 1.8%; branch 2 at q = (1/9, 1/15, 0), ×4, 13 cm⁻¹, 1.7 km/s, 25 ps, 1.8%; branch 2 at q = (1/9, 0, 0), ×2, 9 cm⁻¹, 1.9 km/s, 36 ps, 1.6%; branch 4 at q = (1/9, 1/15, 0), ×4, 25 cm⁻¹, 3.3 km/s, 4.8 ps, 1.3%; branch 2 at q = (0, 1/15, 1/7), ×4, 13 cm⁻¹, 1.8 km/s, 15 ps, 1.1%; branch 2 at q = (1/9, 1/15, −1/7), ×4, 12 cm⁻¹, 1.4 km/s, 23 ps, 1.1%; branch 2 at q = (0, 0, 1/7), ×2, 10 cm⁻¹, 1.8 km/s, 22 ps, 1.0%; branch 1 at q = (1/9, 1/15, 0), ×4, 10 cm⁻¹, 1.6 km/s, 15 ps, 0.9%. The modes nearest Γ also stand for the longer waves that the mesh misses, so their shares, and those of the lowest frequencies, depend on the mesh. The four-phonon rates are sampled at random, so the lifetime and share of a mode that is scattered mostly that way can be far off.", "It would be 84% higher without four-phonon scattering, the same with one isotope of each element, and 4% lower by relaxation times, which treat every collision as resisting the flow. The rise without four-phonon scattering is more than those collisions' share suggests, partly since it rests on modes with little other scattering, which are sampled coarsely. Tunnelling between modes gives 28% of it, or 0.16 W/(m K), which is left out of the shares of the heat above. Our own correction for the longest sound waves, which phono3py's mesh samples poorly, gives 5% of the conductivity. In grains of 100 nm, whose walls scatter every phonon, it is 0.53 W/(m K), or 93% as much. That includes 0.16 W/(m K) of tunnelling, which was calculated again with the walls' scattering added to the modes' widths. Of the heat in those grains, tunnelling aside, half is carried below 41 cm⁻¹ and nine tenths below 243, and the lowest three branches carry 51%. With tunnelling, the conductivity within such a grain is 0.39 W/(m K) along a, 0.98 along b and 0.19 along c. Tunnelling isn't calculated again for the mean values without four-phonon scattering and with one isotope of each element, but is held at 0.16 W/(m K).", "By the fitted force constants, the lowest optical mode at Γ is 21 cm⁻¹, with 55% of its kinetic energy on Pa, 19% on S (15% on S1), 14% on Cs and 12% on O; and the lowest mode of the waves that double the cell, at q = (0, 0, 1/2), is 11 cm⁻¹, moving the atoms mostly along a, with 55% of its kinetic energy on Pa, 26% on Cs and 15% on S. Under 40 cm⁻¹ the fit can be off by tens of cm⁻¹, and can hide a weak instability. A mode can be low because its atoms are heavy, so these shares needn't show which atom is held most loosely.", "At 600 K its phonons are strongly damped. Heat then also shifts their frequencies, which is left out, and can change the value by a third or more.", "In its harmonic spectrum, by frozen waves, a mode at Γ or on the zone's boundary is too soft, beside the calculation's noise, to be sure of its frequency or that it's real."]}, "run_times": {"this_property": ["Drawing of randomly displaced supercells: 2 s on 4 vCPUs (AMD EPYC).", "r²SCAN+rVV10 single point, 134 runs: from 6 s (30 atoms, 2×2×2 k-mesh) to 30 s (50 atoms, 6 k-points) on 16 vCPUs, summing to 31 min.", "r²SCAN+rVV10 single point, 12 runs: from 18 s (30 atoms, 4 k-points) to 30 s (50 atoms, 2 k-points) on 4 vCPUs (Intel Xeon), summing to 5.0 min.", "r²SCAN DFPT permittivity and Born charges with their ground state (10 atoms, 48 k-points, 64-point k-mesh for the field's response in a reduced basis, 504-point k-mesh for the sum of the electric susceptibility): 1.8 min on 16 vCPUs (AMD EPYC).", "phono3py and FourPhonon, phonon Boltzmann transport with three-phonon scattering and randomly sampled four-phonon processes, after a fit of force constants to given forces (10 atoms, 945 three-phonon q-points): 5.5 min on 16 vCPUs (AMD EPYC).", "Together these used 11 vCPU-hours."]}}